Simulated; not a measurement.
{"formula": "ScMgZr2", "space_group": "Pmm2", "property": "electric field gradients and quadrupole couplings", "method": {"name": "r²SCAN", "program": "dft", "known_error": "In our tests on 74 crystals, 83 quadrupole couplings of various elements lay typically 10% from the measured ones, and within 25% four times in five, though small ones can be far off."}, "notes": ["The gradients are for atoms at rest. Vzz is the tensor's principal value of largest size. A coupling is the size of eQVzz/h, for the isotope's tabulated quadrupole moment Q (Stone, IAEA, INDC(NDS)-0833, 2021). A site's number counts its element's sites in the structure's order."], "caution": "Some of these results are doubtful; see the notes after them.", "values": {"sites": {"Sc": {"Vzz_1e21_V_per_m2": -1.25, "asymmetry": 0.86, "Vzz_axis": "along c (towards a neighbouring Zr)", "isotope": "45Sc", "quadrupole_coupling_size_MHz": 6.65, "highest_NQR_line_MHz": 1.31}, "Mg": {"Vzz_1e21_V_per_m2": 1.59, "asymmetry": 0.45, "isotope": "25Mg", "quadrupole_coupling_size_MHz": 7.64, "highest_NQR_line_MHz": 2.21}, "Zr1": {"Vzz_1e21_V_per_m2": -3.3, "asymmetry": 0.21, "isotope": "91Zr", "quadrupole_coupling_size_MHz": 14.0, "highest_NQR_line_MHz": 4.17}, "Zr2": {"Vzz_1e21_V_per_m2": -3.82, "asymmetry": 0.16, "isotope": "91Zr", "quadrupole_coupling_size_MHz": 16.3, "highest_NQR_line_MHz": 4.85}}}, "structure": {"cell": {"a": 3.24, "b": 4.419, "c": 6.537}, "sites": [["Sc", "1a", 0, 0, 0], ["Mg", "1d", 0.5, 0.5, 0.2582], ["Zr", "1a", 0, 0, 0.5236], ["Zr", "1d", 0.5, 0.5, 0.7448]], "relaxed_in": "r²SCAN", "starting_structure": "a calculated one from the Alexandria database"}, "ground_state": {"method": "r²SCAN", "program": "dft", "energy_above_hull_meV_per_atom": 78, "magnetic_order": "none"}, "notes_on_the_results": {"notes": ["At Mg, Zr1 and Zr2, a coarser mesh of k-points may change the gradient by up to a quarter, or by 0.04 × 10²¹ V/m² where it is small.", "Where the asymmetry is near 1, Vzz's sign and axis say little."]}, "run_times": {"this_property": ["r²SCAN single point with electric field gradients, 2 runs (4 atoms): 10 s (4,212 k-points) and 42 s (10,368 k-points) on 16 vCPUs."]}}